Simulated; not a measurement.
{"title": "CH₃* + H* → CH₄(g), at two top atoms that face each other across a trough (In–CH₃ and P–H) on InP(110)", "sort": "recombinative desorption", "process": "epitaxy on InP from the vapour, or its doping, pretreatment or contamination", "equation": "CH₃* + H* → CH₄(g)", "surface": "InP(110): unreconstructed, and the face of cleavage rather than the usual one of growth. It is clean but for the reacting site. The site is two top atoms that face each other across a trough (In and P), of which the first bears CH₃ and the second H. In the equation, * marks a group on the surface.", "series": [{"series": "recombinative desorption, as the reaction changes (crystal: InP; face: (110); cover of the other sites: none; site: two top atoms that face each other across a trough)", "what_changes": "the reaction", "here": "CH₃* + H* → CH₄(g), at two top atoms that face each other across a trough (In–CH₃ and P–H)"}, {"series": "recombinative desorption, as the site changes (reaction: CH₃* + H* → CH₄(g); crystal: InP; face: (110); cover of the other sites: none)", "what_changes": "the site", "here": "at two top atoms that face each other across a trough (In–CH₃ and P–H)"}, {"series": "recombinative desorption, as the crystal changes (reaction: CH₃* + H* → CH₄(g); face: (110); cover of the other sites: none; site: two top atoms that face each other across a trough)", "what_changes": "the crystal", "here": "InP, at two top atoms that face each other across a trough (In–CH₃ and P–H)"}], "method": {"slab": "The slab has 5 atomic layers, and was built at the bulk's r²SCAN+rVV10 lattice constants. Its lowest layer is held, as is the underside's ending of H. The top's reconstruction and cover were chosen, and weren't tested against others. For this record DFT relaxed all but the 24 held atoms of the slab's 77 (In₃₀P₃₀CH₁₆), in a periodic cell of 12.49 by 11.77 Å at 90° (1.47 nm²) that is 25 Å high.", "dft": "Plane-wave PAW DFT in our DFT code, with a cutoff of 510 eV (around which the plane waves fade out), a 2×2 mesh of k-points shifted from Γ by 0.5 and 0.5 of a step, Gaussian smearing of 0.02 eV and a dipole correction. Each gas is one molecule in a box, at the same cutoff. Structures were converged on r²SCAN+rVV10's own forces, to 0.03 eV/Å unless a doubt says otherwise, by our optimiser, in which a learned potential only chooses the next point. Each energy is then a single point with a search for lower electronic states, magnetic ones included. The values in HSE06-D3(BJ), rev-vdW-DF2, RPBE and ωB97M-V are such single points on r²SCAN+rVV10's structures, and not those methods' own minima or saddles. RPBE has no dispersion term, so can put a state that dispersion binds, as it does a large adsorbed molecule, far too high.", "search": "Paths were searched with the potential PET-MAD (PET-MAD-S 1.6, learned from r²SCAN without spin), with D3(BJ) added. From 1 choice of reacting atoms it relaxed 95 poses with the bonds half made, tried to climb from 1 of them to saddles, and drove the bonds from 10 other starts, and found 10 paths, repeats included. One of the lowest paths was then tried in DFT. Each saddle has a negative curvature in DFT, and was followed down on both sides. A lower path, or another reaction altogether, may exist.", "zero_point_terms": "They are harmonic, from the vibrations of 13 atoms at and around the reacting bonds, with all the others held. Each is for r²SCAN+rVV10's own states, and needn't suit a method whose value is between others.", "warnings": "The optimiser's points go through the program's interface for dynamics, which can warn of a trajectory's energy whenever the search jumps to an unrelated structure. A real change of electronic state at a given structure shows against its single point, and is then listed as a doubt."}, "known_errors": ["This sort of step missed our check against measurements. Against 6 measured barriers to the desorption of H₂ from Si, Ge and diamond, and of HCl and HBr from Ge, with zero-point terms added and the lowest of our mechanisms for each, r²SCAN+rVV10 was off by 0.33 eV on average (15% of their mean size), and too high in 4. On the same structures the error was 0.34 eV (15%) in HSE06-D3(BJ), 0.43 eV (19%) in rev-vdW-DF2, 0.49 eV (21%) in RPBE. Of 8 differences over 0.3 eV between those cases, r²SCAN+rVV10 had the right sign in 8, and was off by 0.63 eV (39%) on average. Most of the references rest on desorption peaks with an assumed prefactor, and are uncertain by about 15%. The largest misses, on diamond, are each for one mechanism. ", "In 94 random steps of this kind, a second search with two to four times the tries found a path more than 0.1 eV lower, or one with no barrier, in 6, where barriers averaged 1.0 eV. Six slower ones hadn't ended, and neither search can find a mechanism that wasn't among its routes.", "On our structures, mostly of non-metals, VASP's single points repeated 133 of r²SCAN+rVV10's barriers to 0.008 eV on average (1% of their mean size), and 159 reaction energies to 0.012 eV (1%). A finer k-mesh moved such values by under 0.01 eV on average (under 1%), and by 0.17 eV at most.", "Energies are electronic ones, extrapolated to no smearing, with no zero-point, thermal or entropy terms and no spin–orbit coupling. They hold for this slab and coverage, and the slab's size wasn't varied for this case."], "reacting_bonds": {"site_and_mechanism": "the two groups join and leave", "bonds_to_form": ["C74–H73"], "bonds_to_break": ["In8–C74", "P10–H73"]}, "outcome": "One saddle was found on the path.", "values": [{"quantity": "barrier", "definition": "The energy of the saddle less that of the surface before the step.", "eV": {"r²SCAN+rVV10": 1.04, "HSE06-D3(BJ)": 1.14, "rev-vdW-DF2": 1.02, "RPBE": 1.16, "ωB97M-V": 1.41}, "agreement": "The slab's 4 methods with dispersion span 0.39 eV, or 37% of r²SCAN+rVV10's value.", "zero_point_term_to_add_eV": {"r²SCAN+rVV10": -0.07}}, {"quantity": "reverse barrier", "definition": "The energy of the saddle less that of the path's end.", "eV": {"r²SCAN+rVV10": 1.73, "HSE06-D3(BJ)": 1.81, "rev-vdW-DF2": 1.69, "RPBE": 1.91, "ωB97M-V": 2.09}, "agreement": "The slab's 4 methods with dispersion span 0.40 eV, or 23% of r²SCAN+rVV10's value.", "zero_point_term_to_add_eV": {"r²SCAN+rVV10": -0.12}}, {"quantity": "reaction energy", "definition": "The energy of the products apart less that of the surface before the step. It's negative where the step releases energy. The surface after is the lowest of 2 relaxed forms.", "eV": {"r²SCAN+rVV10": -0.47, "HSE06-D3(BJ)": -0.43, "rev-vdW-DF2": -0.51, "RPBE": -0.88, "ωB97M-V": -0.44}, "agreement": "The slab's 4 methods with dispersion agree on the sign, and span 0.08 eV, or 17% of r²SCAN+rVV10's value. RPBE, without dispersion, has the same sign as r²SCAN+rVV10.", "zero_point_term_to_add_eV": {"r²SCAN+rVV10": 0.04}}, {"quantity": "reaction energy before anything leaves", "definition": "The energy of the path's end less that of the surface before the step.", "eV": {"r²SCAN+rVV10": -0.68, "HSE06-D3(BJ)": -0.68, "rev-vdW-DF2": -0.67, "RPBE": -0.75, "ωB97M-V": -0.68}, "agreement": "The slab's 4 methods with dispersion agree on the sign, and span 0.01 eV, or 1% of r²SCAN+rVV10's value. RPBE, without dispersion, has the same sign as r²SCAN+rVV10.", "zero_point_term_to_add_eV": {"r²SCAN+rVV10": 0.06}}, {"quantity": "desorption energy of what leaves", "definition": "The energy of the products apart less that of the path's end. It includes the surface's relaxation afterwards, and no barrier to it was searched for.", "eV": {"r²SCAN+rVV10": 0.21, "HSE06-D3(BJ)": 0.24, "rev-vdW-DF2": 0.16, "RPBE": -0.12, "ωB97M-V": 0.24}, "agreement": "The slab's 4 methods with dispersion agree on the sign, and span 0.08 eV, or 38% of r²SCAN+rVV10's value. RPBE, without dispersion, has the opposite sign to r²SCAN+rVV10.", "zero_point_term_to_add_eV": {"r²SCAN+rVV10": -0.02}}], "rate_constants": {"about": "log₁₀ of rates in s⁻¹ over one saddle at one site, by harmonic transition-state theory. Each takes its method's energies, and r²SCAN+rVV10's quantum vibrations of the atoms that the zero-point terms cover, with those under 50 cm⁻¹ raised to that. The spread is that of the methods with dispersion. It isn't the whole error, since tunnelling, other paths, anharmonic motion and the other atoms' entropy are left out. None is given where a barrier is too low for the theory, or from a molecule that the method binds by under 3kT. They haven't been checked against measurements, and aren't rates of growth or etching.", "tables": [{"of": "From the surface before the step over the saddle.", "rates": [{"celsius": 400, "log10_per_second": {"r²SCAN+rVV10": 4.8, "HSE06-D3(BJ)": 4.1, "rev-vdW-DF2": 5.0, "RPBE": 4.0, "ωB97M-V": 2.1}, "spread_in_decades": 2.9}, {"celsius": 550, "log10_per_second": {"r²SCAN+rVV10": 6.2, "HSE06-D3(BJ)": 5.6, "rev-vdW-DF2": 6.3, "RPBE": 5.5, "ωB97M-V": 3.9}, "spread_in_decades": 2.4}, {"celsius": 700, "log10_per_second": {"r²SCAN+rVV10": 7.1, "HSE06-D3(BJ)": 6.6, "rev-vdW-DF2": 7.2, "RPBE": 6.5, "ωB97M-V": 5.2}, "spread_in_decades": 2.0}]}, {"of": "Backwards from the path's end over the saddle. The molecule can desorb instead, so this doesn't rank gases by how readily they react.", "rates": [{"celsius": 400, "log10_per_second": {"r²SCAN+rVV10": -1.8, "HSE06-D3(BJ)": -2.4, "rev-vdW-DF2": null, "RPBE": null, "ωB97M-V": -4.5}}, {"celsius": 550, "log10_per_second": {"r²SCAN+rVV10": null, "HSE06-D3(BJ)": -0.1, "rev-vdW-DF2": null, "RPBE": null, "ωB97M-V": -1.8}}]}]}, "states": {"about": "All of these are r²SCAN+rVV10's, unless a key names another method. An atom's number is its place in the cell, and a bonded neighbour is any atom within about 1.3 times the sum of the covalent radii, which at a saddle can be a mere contact. Energies count from the surface before the step, with any arriving gas far away. An imaginary wavenumber is from DFT's curvature along a direction that the optimiser's model gave, so its size is a lower limit. Stiff vibrations are the harmonic ones above 1300 cm⁻¹, of the atoms around the reacting bonds alone. A slab's gap and edges are those of the whole thin slab at its k-points, surface states and underside included, so they aren't the material's own. Those points omit Γ, so they can overstate even the slab's gap, and serve only to compare states. Where a molecule has no bound empty level, its LUMO is a state of its box. The dipole is the whole cell's, and is positive where its positive end is on top.", "in_order": [{"state": "the surface before the step", "is": "a minimum", "energy_eV": 0.0, "lengths_Å": {"C74–H73": 3.13, "In8–C74": 2.18, "P10–H73": 1.41}, "stiff_vibrations_per_cm": [1445, 1450, 2411, 3024, 3110, 3125], "bonded_neighbours_Å": {"In8": "C74 2.18, P5 2.58, P4 2.59, P20 2.63", "P10": "H73 1.41, In1 2.56, In2 2.57, In22 2.62", "H73": "P10 1.41", "C74": "H76 1.09, H77 1.09, H75 1.09, In8 2.18"}, "bader_charges_e": {"In8": 1.03, "P10": -0.17, "H73": -0.47, "C74": -0.36}, "gap_eV": {"r²SCAN+rVV10": 1.87, "HSE06-D3(BJ)": 2.31}, "band_edges_from_the_vacuum_eV": {"r²SCAN+rVV10": {"highest_filled": -5.47, "lowest_empty": -3.6}, "HSE06-D3(BJ)": {"highest_filled": -5.7, "lowest_empty": -3.39}}, "dipole_e_Å": 0.02}, {"state": "the path's start", "is": "a minimum", "energy_eV": 0.0, "lengths_Å": {"C74–H73": 3.2, "In8–C74": 2.18, "P10–H73": 1.41}}, {"state": "the saddle", "is": "a saddle", "energy_eV": 1.04, "lengths_Å": {"C74–H73": 1.56, "In8–C74": 2.41, "P10–H73": 1.66}, "angles_deg": {"In8–C74–H73": 138, "P10–H73–C74": 155}, "imaginary_wavenumber_per_cm": 1202, "stiff_vibrations_per_cm": [1345, 1404, 3060, 3240, 3245], "bonded_neighbours_Å": {"In8": "C74 2.41, P5 2.56, P4 2.56, P20 2.60", "P10": "H73 1.66, In2 2.52, In1 2.55, In22 2.62", "H73": "P10 1.66", "C74": "H76 1.08, H75 1.08, H77 1.08, In8 2.41"}, "bader_charges_e": {"In8": 0.98, "P10": -0.76, "H73": 0.12, "C74": -0.42}, "gap_eV": {"r²SCAN+rVV10": 1.9, "HSE06-D3(BJ)": 2.31}, "dipole_e_Å": 0.12}, {"state": "the path's end", "is": "a minimum", "energy_eV": -0.68, "lengths_Å": {"C74–H73": 1.09, "In8–C74": 3.22, "P10–H73": 3.25}, "stiff_vibrations_per_cm": [1322, 1342, 1546, 1552, 3010, 3098, 3124, 3156], "bonded_neighbours_Å": {"In8": "P5 2.51, P4 2.51, P20 2.52", "P10": "In1 2.51, In2 2.51, In22 2.57", "H73": "C74 1.09", "C74": "H73 1.09, H76 1.09, H75 1.09, H77 1.09"}, "bader_charges_e": {"In8": 0.91, "P10": -0.83, "H73": 0.03, "C74": -0.02}, "gap_eV": {"r²SCAN+rVV10": 1.98, "HSE06-D3(BJ)": 2.39}, "dipole_e_Å": 0.09}, {"state": "the surface after the step", "is": "a minimum", "bonded_neighbours_Å": {"In8": "P5 2.51, P4 2.51, P20 2.52", "P10": "In1 2.51, In2 2.51, In22 2.57"}, "bader_charges_e": {"In8": 0.87, "P10": -0.82}, "gap_eV": {"r²SCAN+rVV10": 1.96, "HSE06-D3(BJ)": 2.37}, "band_edges_from_the_vacuum_eV": {"r²SCAN+rVV10": {"highest_filled": -5.62, "lowest_empty": -3.66}, "HSE06-D3(BJ)": {"highest_filled": -5.82, "lowest_empty": -3.45}}, "dipole_e_Å": -0.02}, {"state": "the leaving gas", "is": "a molecule of CH₄", "lengths_Å": {"C74–H73": 1.09}, "bonded_neighbours_Å": {"H73": "C74 1.09", "C74": "H75 1.09, H77 1.09, H76 1.09, H73 1.09"}, "bader_charges_e": {"H73": -0.01, "C74": 0.02}, "homo_lumo_gap_eV": {"r²SCAN+rVV10": 9.74, "HSE06-D3(BJ)": 10.18}}]}, "structures": {"about": "Positions in Å of the reacting groups and the atoms that hold them, with the vacuum along +z. The slab is periodic in its plane, so two bonded atoms may be printed a cell apart. The minima and saddles are r²SCAN+rVV10's.", "the path's start": "In1 -0.22 11.41 15.27; In2 4.41 11.42 15.29; P4 2.10 4.10 16.01; P5 6.20 4.13 16.00; In8 4.14 5.69 15.91; P10 2.09 10.35 15.57; P20 4.17 7.18 13.75; In22 2.13 8.64 13.58; H73 2.10 9.49 16.69; C74 4.00 7.07 17.59; H75 2.96 7.41 17.68; H76 4.28 6.56 18.51; H77 4.65 7.93 17.44", "the saddle": "In1 -0.10 11.32 15.33; In2 4.30 11.35 15.29; P4 2.07 4.09 15.99; P5 6.20 4.19 16.04; In8 4.10 5.62 15.73; P10 2.13 10.18 15.81; P20 4.16 7.20 13.66; In22 2.13 8.72 13.64; H73 2.64 8.89 16.74; C74 3.37 7.53 16.99; H75 2.47 7.25 16.46; H76 3.38 7.39 18.06; H77 4.18 8.08 16.52", "the path's end": "In1 -0.01 11.28 15.32; In2 4.16 11.28 15.32; P4 2.08 4.14 15.97; P5 6.24 4.14 15.97; In8 4.16 5.40 15.35; P10 2.08 10.04 15.97; P20 4.16 7.28 13.67; In22 2.08 8.75 13.75; H73 3.57 8.09 18.09; C74 4.22 7.23 18.01; H75 3.61 6.32 17.94; H76 4.86 7.14 18.89; H77 4.87 7.36 17.14"}, "run_times": ["relaxations with the learned potential PET-MAD and D3(BJ) (77 atoms): 34 s on 8 vCPUs (AMD EPYC).", "search for the step's paths with the learned potential PET-MAD and D3(BJ) (77 atoms): 625 s on 16 vCPUs (Intel Xeon).", "r²SCAN+rVV10 relaxation in our DFT code, with the learned potential PET-MAD choosing the steps, 3 runs (72 to 77 atoms): 54 to 200 s each on 16 vCPUs (AMD EPYC, Intel Xeon).", "r²SCAN+rVV10 single point in our DFT code, with a search for lower electronic states, 7 runs (72 to 77 atoms): 83 to 325 s each on 16 vCPUs (AMD EPYC, AMD EPYC 9755, Intel Xeon).", "r²SCAN+rVV10 search for saddles and their ends in our DFT code, with the learned potential PET-MAD choosing the steps (77 atoms): 578 s on 16 vCPUs (Intel Xeon).", "r²SCAN+rVV10 relaxation of a molecule in our DFT code, with the learned potential PET-MAD choosing the steps (5 atoms): 25 s on 8 vCPUs (AMD EPYC).", "r²SCAN+rVV10 single point of a molecule in our DFT code, with a search for lower electronic states (5 atoms): 30 s on 8 vCPUs (AMD EPYC 9755).", "rev-vdW-DF2 single point of a molecule in our DFT code, with a search for lower electronic states (5 atoms): 15 s on 8 vCPUs (Intel Xeon).", "RPBE single point of a molecule in our DFT code, with a search for lower electronic states (5 atoms): 12 s on 8 vCPUs (Intel Xeon).", "HSE06-D3(BJ) single point of a molecule in our DFT code, with a search for lower electronic states (5 atoms): 16 s on 8 vCPUs (Intel Xeon).", "ωB97M-V single point of a molecule in our DFT code, with a search for lower electronic states (5 atoms): 39 s on 8 vCPUs (Intel Xeon).", "rev-vdW-DF2 single point in our DFT code, with a search for lower electronic states (77 atoms): 70 s on 16 vCPUs (AMD EPYC).", "RPBE single point in our DFT code, with a search for lower electronic states (77 atoms): 60 s on 16 vCPUs (AMD EPYC).", "HSE06-D3(BJ) single point in our DFT code, with a search for lower electronic states (77 atoms): 24 s on one H100.", "ωB97M-V single point in our DFT code, with a search for lower electronic states (77 atoms): 57 s on one H100.", "rev-vdW-DF2 single points on 3 structures in our DFT code, with a search for lower electronic states (77 atoms): 201 s on 16 vCPUs (AMD EPYC).", "RPBE single points on 3 structures in our DFT code, with a search for lower electronic states (77 atoms): 175 s on 16 vCPUs (AMD EPYC).", "HSE06-D3(BJ) single points on 3 structures in our DFT code, with a search for lower electronic states (77 atoms): 57 s on one H100.", "ωB97M-V single points on 3 structures in our DFT code, with a search for lower electronic states (77 atoms): 163 s on one H100.", "r²SCAN+rVV10 force constants by finite differences in our DFT code, 4 runs (72 to 77 atoms): 471 to 930 s each on 16 vCPUs (AMD EPYC).", "r²SCAN+rVV10 force constants by finite differences in our DFT code (5 atoms): 65 s on 8 vCPUs (AMD EPYC)."]}